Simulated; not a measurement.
{"title": "HF breaking the Si–O back bond of (*O)₃Si(OH), with a neighbouring group of the surface as the proton's relay, on amorphous SiO₂ with 1.4 free OH per nm², at site 1", "sort": "cleavage of a back bond", "process": "chemical etching, by neutral molecules or atoms in a vacuum, with no ions, light or solvent", "equation": "(*O)₃Si(OH) + HF(g) → (*O)₂SiF(OH) + *OH", "notation": "A star marks an atom that is bound to the rest of the solid, a dot a dangling bond, and (g) one molecule or atom in the gas.", "surface": "amorphous SiO₂ with 1.4 free OH per nm². The values are those of this slab's site 1 alone, and a glass's other sites can differ widely, even with the same formula.", "molecules": ["HF, hydrogen fluoride"], "series": [{"series": "A molecule breaks one of a surface atom's bonds (the proton's relay: a group of the surface; the surface: amorphous SiO₂ with 1.4 free OH per nm²; the site: 1; the bond: to *O (a back bond); the atom's end groups: (OH); the atom's bonds to the solid: 3)", "what_changes": "the etchant", "here": "HF"}, {"series": "A molecule breaks one of a surface atom's bonds (the etchant: HF; the surface: amorphous SiO₂ with 1.4 free OH per nm²; the site: 1; the bond: to *O (a back bond); the atom's end groups: (OH); the atom's bonds to the solid: 3)", "what_changes": "the proton's relay", "here": "a group of the surface"}, {"series": "A molecule breaks one of a surface atom's bonds (the etchant: HF; the proton's relay: a group of the surface; the surface: amorphous SiO₂ with 1.4 free OH per nm²; the site: 1; the bond: to *O (a back bond); the atom's bonds to the solid: 3)", "what_changes": "the atom's end groups", "here": "(OH)"}, {"series": "A molecule breaks one of a surface atom's bonds (the etchant: HF; the proton's relay: a group of the surface; the atom's end groups: (OH); the atom's bonds to the solid: 3; the kind of bond: one to the solid)", "what_changes": "the surface and its site, and where an atom has unlike bonds the one that breaks", "here": "amorphous SiO₂ with 1.4 free OH per nm²; site 1; (*O)₃Si(OH); bond to *O (a back bond)"}], "method": {"slab": "The slab was cut from a glass that the learned potential PET-MAD-S 1.6 quenched from the melt, and that r²SCAN+rVV10 relaxed to zero stress. Its lower part is held, and the cut bonds there are capped with H or OH. That potential chose which silanols to condense, and annealed the top, and r²SCAN+rVV10 then chose among several forms. For this record DFT relaxed all but the 34 held atoms of the slab's 95 (Si₂₉H₈O₅₈), in a periodic cell of 12.05 by 12.04 Å at 91° (1.45 nm²) that is 25 Å high. The cell's sides and the held atoms' places were set beforehand, with our DFT code, another plane-wave PAW code.", "dft": "Plane-wave PAW DFT in VASP 6.6.1, with a cutoff of 500 eV, the Γ point alone, Gaussian smearing of 0.01 eV and a dipole correction. Each gas is one molecule in a box, at the same cutoff. The PAW datasets are VASP's F_GW_new, H_GW, O_GW_new and Si, whose projectors are applied in real space on slabs. Structures were converged on r²SCAN+rVV10's own forces, to 0.03 eV/Å unless a doubt says otherwise, by our optimiser, in which a learned potential only chooses the next point. Each energy is then a single point from a fresh start, with its total moment held at a whole number. Where a closed shell on a slab had orbitals that polarise easily, or a narrow gap, a start with opposed moments was tried too, and a triplet if that won, if the gap was narrow or, in r²SCAN+rVV10, if one atom had filled and empty levels close together. A molecule with a small gap was tried at other total moments. Other methods began from r²SCAN+rVV10's moments, and on a slab kept an open shell's total. The lowest state is given, and that search can miss a lower one. The values in HSE06-D3(BJ), rev-vdW-DF2 and RPBE are such single points on r²SCAN+rVV10's structures, and not those methods' own minima or saddles. RPBE has no dispersion term, so can put a state that dispersion binds, as it does a large adsorbed molecule, far too high. Short launches in RPBE start each run, seed its spins, and print the charges of r²SCAN+rVV10's orbitals, which they then hold still. Their energies and forces, of which VASP can warn, aren't used. HSE06's exact exchange is on VASP's coarser grid (PRECFOCK = Fast), which by an estimate puts about 1% of such cases off by 0.02 to 0.05 eV, or over 10% of a small value.", "search": "Paths were searched with the potential PET-MAD (PET-MAD-S 1.6, learned from r²SCAN without spin), with D3(BJ) added. From 1 choice of reacting atoms it relaxed 151 poses with the bonds half made, tried to climb from 1 of them to saddles, and drove the bonds from 42 other starts, and found 6 paths, repeats included. 3 of the lowest paths were then tried in DFT. The record gives one that runs downhill from the gas if there is one, and otherwise the lowest, preferring those without side reactions. Each saddle has a negative curvature in DFT, and was followed down on both sides. A lower path, or another reaction altogether, may exist. Any barrier between the gas and the path's start wasn't searched for in DFT. Beside those counts, a second search from 21 new starts, with another learned potential, offered DFT one further path. The path that is given came from it. The lowest product was also sought by a second search, from new starts. Paths were only sought at the bonds that have a relay nearby, but products at any of the site's like bonds. DFT also relaxed an adsorbed form that an earlier search had met on this surface, for this step or another. That gave the adsorbed complex.", "clusters": "A value “on a cluster” is the slab's in HSE06-D3(BJ), plus the named method's less HSE06-D3(BJ)'s on H15FO13Si6, which is cut from each structure around the reacting atoms, with H on its 12 cut bonds. A gas is its own cluster. Those runs are PySCF's, all-electron and scalar-relativistic (X2C), with density fitting and no counterpoise correction. The functionals are in x2c-TZVPPall with added diffuse functions, and the VV10 and rVV10 terms are evaluated on densities that were converged without them. Whatever the cluster leaves out, such as most of a molecule's binding by dispersion, stays the hybrid's. As a test of the cut, the change from r²SCAN+rVV10 to HSE06-D3(BJ) in the reaction energy differs by 0.03 eV between cluster and slab, or 2% of that value. In six steps of deposition, ωB97M-V's values on a cluster lay a mean 0.07 eV (6%) from its values on the whole slab in our DFT code, mostly binding more, and 0.19 eV (25%) for one adsorption.", "zero_point_terms": "They are harmonic, from the vibrations of 11 atoms at and around the reacting bonds, with all the others held. DFT's are from central differences of 0.03 Å, which soften the turning of an X–H, so that a free H₂'s or HF's reads up to about 200i cm⁻¹. "}, "known_errors": ["Where 17 saddles from the same search were set against experiments, mostly for small molecules on silicon and metals, r²SCAN+rVV10's energy from the gas was off by 0.38 eV on average (70% of their mean size), and too low in 16. Against seven measured activation energies of eliminations from silanes, halodisilanes and germanes in the gas, r²SCAN+rVV10 with zero-point terms was off by 0.18 eV on average (8%), and missed our mark on the changes between like reactions (0.28 eV off, or about 100% of their mean size). On those molecules ωB97M-V (7%) and CCSD(T) (5%) met our marks. The highest step of one atom's removal didn't predict the measured activation energies of eight whole etches of Si and SiO₂, and missed our mark. Three of those, all by halogens or their atoms, had a stage for which no path to a stable product was found, and the other five were off by 0.8 eV on average (about 80%). These checks, and any counts of repeated searches, are from calculations in our DFT code, another code. The quickest 26 of 28 steps that were searched afresh in both codes had the same sort of outcome, though in one a search found only a part of the path. Their r²SCAN+rVV10 barriers and other energies differed by a mean 0.018 eV (under 2%), and by at most 0.05 eV but for two reaction energies (0.13 and 0.28 eV), whose searches probably found different products. The other 2 weren't compared.", "In a random 44 steps with a whole barrier, a harder search from another seed moved that by a mean 0.04 eV (3%), and lowered no highest saddle by over 0.05 eV, but in two it found only a barrier 0.3 or 0.5 eV (5 or 48%) higher. Of eight with a partial or stray path, it lowered one by 1.05 eV (75% of those barriers' mean). Of 11 with no barrier, it gave a saddle in one. ", "Energies are electronic ones, extrapolated to no smearing, with no zero-point, thermal or entropy terms and no spin–orbit coupling. They hold for this slab and coverage, and the slab's size wasn't varied for this case."], "doubts": ["This is one patch of 1.5 nm² of one glass, whose sites differ from each other and from other patches'. It has strained small rings, and hollows about 5 Å deep. Its two silanols are a vicinal pair, with no hydrogen bond. One top Si is strongly flattened, and may be unusually reactive.", "Some of these results are doubtful; see the notes after them."], "reacting_bonds": {"mechanism_searched": "The reacting Si atom gains F, and the O atom from which it parts gains H. The proton goes by way of a neighbouring group of the surface, which takes it and gives up one of its own.", "site_and_mechanism": "by a relay", "bonds_to_form": ["Si79–F96", "O91–H97", "O70–H92"], "bonds_to_break": ["F96–H97", "O91–H92", "Si79–O70"]}, "outcome": "Two saddles were found on the path.", "values": [{"quantity": "barrier", "definition": "The energy of saddle 2 less that of the adsorbed complex. It's the path's largest rise from a minimum to a later saddle. The path itself starts 0.19 eV above the latter, and no barrier between those two was calculated.", "eV": {"r²SCAN+rVV10": 1.54, "HSE06-D3(BJ)": 1.65, "rev-vdW-DF2": 1.64, "RPBE": 1.74, "ωB97M-V on a cluster": null}, "agreement": "The slab's 3 methods with dispersion span 0.11 eV, or 7% of r²SCAN+rVV10's value.", "zero_point_term_to_add_eV": {"r²SCAN+rVV10": -0.04}}, {"quantity": "saddle's energy from the gas", "definition": "The energy of saddle 2 less that of the reactants apart. It's negative where the saddle lies below the gas's level.", "eV": {"r²SCAN+rVV10": 0.9, "HSE06-D3(BJ)": 1.07, "rev-vdW-DF2": 1.04, "RPBE": 1.56, "ωB97M-V on a cluster": 1.09}, "agreement": "The slab's 3 methods with dispersion agree on the sign, and span 0.17 eV, or 19% of r²SCAN+rVV10's value. RPBE, without dispersion, has the same sign as r²SCAN+rVV10.", "zero_point_term_to_add_eV": {"r²SCAN+rVV10": 0.05}}, {"quantity": "reverse barrier", "definition": "The energy of saddle 2 less that of the path's end. It's the largest such rise on the way back from the path's end.", "eV": {"r²SCAN+rVV10": 2.37, "HSE06-D3(BJ)": 2.42, "rev-vdW-DF2": 2.29, "RPBE": 2.3, "ωB97M-V on a cluster": 2.45}, "agreement": "The slab's 3 methods with dispersion span 0.13 eV, or 5% of r²SCAN+rVV10's value.", "zero_point_term_to_add_eV": {"r²SCAN+rVV10": -0.07}}, {"quantity": "adsorption energy"}, {"quantity": "reaction energy", "definition": "The energy of the path's end less that of the reactants apart. It's negative where the step releases energy. The product is the minimum in which this path ends, and may not be the lowest.", "eV": {"r²SCAN+rVV10": -1.48, "HSE06-D3(BJ)": -1.35, "rev-vdW-DF2": -1.24, "RPBE": -0.74, "ωB97M-V on a cluster": -1.37}, "agreement": "The slab's 3 methods with dispersion agree on the sign, and span 0.24 eV, or 16% of r²SCAN+rVV10's value. RPBE, without dispersion, has the same sign as r²SCAN+rVV10.", "zero_point_term_to_add_eV": {"r²SCAN+rVV10": 0.12}}, {"quantity": "reaction energy to the lowest product found", "definition": "The same equation's energy, to the lowest product of a separate search over sites and conformers, which a learned potential proposed and DFT relaxed. No path to that product was calculated. This case's series take this value. Its route or site: a bond at which no relay was tried. In it Si79 is bonded to F96, O70, O94 and O68; O80 is bonded to H97 and Si75; F96 is bonded to Si79; H97 is bonded to O80.", "eV": {"r²SCAN+rVV10": -2.13, "HSE06-D3(BJ)": -2.04, "rev-vdW-DF2": -1.77, "RPBE": -1.4}, "agreement": "The slab's 3 methods with dispersion agree on the sign, and span 0.36 eV, or 17% of r²SCAN+rVV10's value. RPBE, without dispersion, has the same sign as r²SCAN+rVV10."}], "notes": ["Where two minima follow each other on the path, the saddle between them wasn't located. They can differ in conformation or in bonding.", "ωB97M-V on a cluster gave no energy for the adsorbed complex. That calculation wasn't run."], "states": {"about": "All of these are r²SCAN+rVV10's, unless a key names another method. An atom's number is its place in the cell, and a bonded neighbour is any atom within about 1.3 times the sum of the covalent radii, which at a saddle can be a mere contact. Energies count from the surface before the step, with any arriving gas far away. An imaginary wavenumber is from DFT's curvature along a direction that the optimiser's model gave, so its size is roughly a lower limit. Stiff vibrations are the harmonic ones above 1300 cm⁻¹, of the atoms around the reacting bonds alone. A slab's gap and edges are those of the whole thin slab at its k-points, surface states and underside included, so they aren't the material's own. Where a molecule has no bound empty level, its LUMO is a state of its box. The dipole is the whole cell's, and is positive where its positive end is on top. Bader's charges are from VASP's smooth valence density, in basins that critic2 found, and in tests lay up to 0.23 e from those of our DFT code (about 6% of Si's, and 10% of H's). ", "in_order": [{"state": "the surface before the step", "is": "a minimum", "lengths_Å": {"O70–H92": 2.95, "O91–H92": 0.96, "Si79–O70": 1.63}, "stiff_vibrations_per_cm": [3847, 3860], "bonded_neighbours_Å": {"O70": "Si79 1.63, Si72 1.64", "Si79": "O94 1.62, O70 1.63, O68 1.65, O80 1.66", "O91": "H92 0.96, Si72 1.62", "H92": "O91 0.96"}, "bader_charges_e": {"O70": -1.64, "Si79": 3.23, "O91": -1.47, "H92": 0.68}, "gap_eV": {"r²SCAN+rVV10": 5.79, "HSE06-D3(BJ)": 6.9}, "band_edges_from_the_vacuum_eV": {"r²SCAN+rVV10": {"highest_filled": -8.0, "lowest_empty": -2.21}, "HSE06-D3(BJ)": {"highest_filled": -8.95, "lowest_empty": -2.05}}, "dipole_e_Å": -0.42, "angles_deg": {"Si79–O70–Si72": 160}}, {"state": "the arriving gas", "is": "a molecule of HF", "lengths_Å": {"F96–H97": 0.92}, "stiff_vibrations_per_cm": [4055], "bonded_neighbours_Å": {"F96": "H97 0.92", "H97": "F96 0.92"}, "bader_charges_e": {"F96": -0.77, "H97": 0.77}, "homo_lumo_gap_eV": {"r²SCAN+rVV10": 9.72, "HSE06-D3(BJ)": 10.73}}, {"state": "the adsorbed complex", "is": "a minimum off the path, the lowest that was found with the gas whole, which may lie at another site", "energy_eV": -0.65, "lengths_Å": {"F96–H97": 0.96, "H97–O78": 1.61, "F96–H95": 1.76}, "stiff_vibrations_per_cm": [3285, 3631, 3861], "bonded_neighbours_Å": {"O78": "Si74 1.64, Si71 1.71", "H95": "O94 0.97", "F96": "H97 0.96", "H97": "F96 0.96"}, "bader_charges_e": {"O78": -1.6, "H95": 0.71, "F96": -0.8, "H97": 0.76, "sum over the atoms from the gas": -0.04}, "gap_eV": {"r²SCAN+rVV10": 5.79, "HSE06-D3(BJ)": 6.92}, "dipole_e_Å": -0.76, "other_bonds_since_the_reactants": "O50–Si71 formed"}, {"state": "the path's start", "is": "a minimum", "energy_eV": -0.46, "lengths_Å": {"Si79–F96": 3.75, "O91–H97": 1.69, "O70–H92": 3.45, "F96–H97": 0.94, "O91–H92": 0.96, "Si79–O70": 1.64}}, {"state": "saddle 1", "is": "a saddle", "energy_eV": 0.22, "lengths_Å": {"Si79–F96": 1.91, "O91–H97": 1.29, "O70–H92": 3.26, "F96–H97": 1.09, "O91–H92": 0.96, "Si79–O70": 1.75}, "angles_deg": {"H97–F96–Si79": 117, "O70–Si79–F96": 82, "F96–H97–O91": 167, "H92–O91–H97": 119, "O91–H92–O70": 36, "Si79–O70–H92": 113}, "stiff_vibrations_per_cm": [1517, 1609, 3819, 3830], "bonded_neighbours_Å": {"O70": "Si72 1.59, Si79 1.75", "Si79": "O94 1.63, O68 1.68, O80 1.71, O70 1.75, F96 1.91", "O91": "H92 0.96, Si72 1.70", "H92": "O91 0.96", "F96": "H97 1.09, Si79 1.91", "H97": "F96 1.09"}, "bader_charges_e": {"O70": -1.61, "Si79": 3.25, "O91": -1.42, "H92": 0.68, "F96": -0.81, "H97": 0.72, "sum over the atoms from the gas": -0.09}, "gap_eV": {"r²SCAN+rVV10": 5.58, "HSE06-D3(BJ)": 6.65}, "dipole_e_Å": -0.12}, {"state": "intermediate 1", "is": "a minimum", "energy_eV": 0.14, "lengths_Å": {"Si79–F96": 1.71, "O91–H97": 1.03, "O70–H92": 3.15, "F96–H97": 1.45, "O91–H92": 0.97, "Si79–O70": 1.86}}, {"state": "intermediate 2", "is": "a minimum", "energy_eV": 0.07, "lengths_Å": {"Si79–F96": 1.71, "O91–H97": 0.97, "O70–H92": 2.39, "F96–H97": 3.01, "O91–H92": 1.04, "Si79–O70": 1.85}}, {"state": "saddle 2", "is": "a saddle", "energy_eV": 0.9, "lengths_Å": {"Si79–F96": 1.6, "O91–H97": 0.97, "O70–H92": 1.47, "F96–H97": 2.57, "O91–H92": 1.14, "Si79–O70": 2.74}, "angles_deg": {"H97–F96–Si79": 144, "O70–Si79–F96": 69, "F96–H97–O91": 96, "H92–O91–H97": 110, "O91–H92–O70": 126, "Si79–O70–H92": 85}, "imaginary_wavenumber_per_cm": 1087, "stiff_vibrations_per_cm": [1323, 2119, 3541, 3735], "bonded_neighbours_Å": {"O70": "Si72 1.56", "Si79": "O94 1.60, O80 1.64, O68 1.66, F96 1.60", "O91": "H97 0.97, H92 1.14, Si72 1.77", "H92": "O91 1.14, Si72 1.79", "F96": "Si79 1.60", "H97": "O91 0.97"}, "bader_charges_e": {"O70": -1.49, "Si79": 3.24, "O91": -1.38, "H92": 0.64, "F96": -0.86, "H97": 0.69, "sum over the atoms from the gas": -0.17}, "gap_eV": {"r²SCAN+rVV10": 5.45, "HSE06-D3(BJ)": 6.55}, "dipole_e_Å": -0.76, "other_bonds_since_the_reactants": "O50–Si71 and Si72–H92 formed"}, {"state": "the path's end", "is": "a minimum", "energy_eV": -1.48, "lengths_Å": {"Si79–F96": 1.59, "O91–H97": 0.96, "O70–H92": 0.96, "F96–H97": 5.32, "O91–H92": 3.05, "Si79–O70": 3.53}, "stiff_vibrations_per_cm": [3633, 3814, 3822], "bonded_neighbours_Å": {"O70": "H92 0.96, Si72 1.63", "Si79": "F96 1.59, O94 1.60, O80 1.64, O68 1.65", "O91": "H97 0.96, Si72 1.62", "H92": "O70 0.96", "F96": "Si79 1.59", "H97": "O91 0.96"}, "bader_charges_e": {"O70": -1.47, "Si79": 3.24, "O91": -1.48, "H92": 0.69, "F96": -0.85, "H97": 0.68, "sum over the atoms from the gas": -0.18}, "gap_eV": {"r²SCAN+rVV10": 5.62, "HSE06-D3(BJ)": 6.76}, "dipole_e_Å": -0.77, "other_bonds_since_the_reactants": "O50–Si71 formed"}]}, "structures": {"about": "Positions in Å of the reacting groups and the atoms that hold them, with the vacuum along +z. The minima and saddles are r²SCAN+rVV10's. The slab is periodic in its plane, so two bonded atoms may be printed a cell apart.", "the path's start": "O68 11.75 6.11 13.35; O70 9.84 6.05 15.12; Si72 8.31 5.66 14.74; Si79 11.44 6.33 14.95; O80 12.15 7.77 15.37; O91 7.44 6.78 15.58; H92 6.48 6.73 15.54; O94 12.22 5.25 15.88; F96 8.72 8.91 14.78; H97 8.18 8.25 15.18", "saddle 1": "O68 11.82 6.26 13.49; O70 9.95 5.47 14.84; Si72 8.38 5.44 14.63; Si79 11.37 6.47 15.10; O80 12.38 7.81 15.46; O91 7.89 6.76 15.59; H92 7.30 6.63 16.34; O94 12.03 5.49 16.23; F96 10.05 7.69 15.76; H97 9.03 7.34 15.79", "saddle 2": "O68 11.81 6.31 13.59; O70 9.32 5.14 15.31; Si72 7.90 5.28 14.66; Si79 11.48 6.82 15.13; O80 12.55 7.97 15.59; O91 7.57 6.62 15.77; H92 8.64 6.27 15.96; O94 11.59 5.69 16.26; F96 10.11 7.64 15.01; H97 7.57 7.53 15.42", "the path's end": "O68 11.72 6.30 13.42; O70 7.79 6.45 15.77; Si72 7.02 5.57 14.62; Si79 11.15 6.96 14.82; O80 12.33 7.89 15.47; O91 5.45 5.93 14.52; H92 7.92 7.38 15.58; O94 10.63 5.85 15.84; F96 9.94 7.92 14.43; H97 5.02 6.04 13.67"}, "notes_on_the_results": {"doubts": ["By saddle 2, O50–Si71 formed too. The equation doesn't show that, and the energies include it."]}, "run_times": ["search for the lowest product with the learned potential PET-MAD and D3(BJ), 2 runs (97 atoms): 426 to 789 s each on 16 vCPUs (AMD EPYC).", "search for the step's paths with the learned potential PET-MAD and D3(BJ) (97 atoms): 8,100 s on 16 vCPUs (AMD EPYC).", "starts for a second search with the learned potential PET-MAD and D3(BJ) (97 atoms): 443 s on 8 vCPUs (AMD EPYC).", "searches for saddles and their ends with a learned potential, and not DFT (97 atoms): 162 s on one shared H100.", "single points on a second search's paths with the learned potential PET-MAD and D3(BJ) (97 atoms): 82 s on 4 vCPUs (AMD EPYC).", "first guesses at the step's saddles with the learned potential PET-MAD and D3(BJ) (97 atoms): 394 s on 16 vCPUs (AMD EPYC).", "relaxations with a learned potential, and not DFT (97 atoms): 60 s on one shared H100.", "checks of the proposed structures with the learned potential PET-MAD and D3(BJ) (97 atoms): 28 s on 8 vCPUs (AMD EPYC).", "single points of a molecule or a capped cluster in HSE06-D3(BJ), ωB97M-V, r²SCAN+rVV10, in a triple-zeta basis, in PySCF, 4 runs (33 to 35 atoms): 322 to 435 s each on 32 vCPUs (AMD EPYC, Intel Xeon).", "single points of a molecule or a capped cluster in HSE06-D3(BJ), ωB97M-V, r²SCAN+rVV10, in a triple-zeta basis, in PySCF (2 atoms): 10 s on 8 vCPUs (AMD EPYC)."]}